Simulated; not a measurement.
{"formula": "Fe4PdPt5", "space_group": "P4/mmm", "property": "electric field gradients and quadrupole couplings", "method": {"name": "r²SCAN", "program": "dft", "known_error": "These runs use the DFT code's usual PAW data, as the ground state did."}, "notes": ["The gradients are for atoms at rest. Vzz is the tensor's principal value of largest size. A site's number counts its element's sites in the structure's order.", "Spin–orbit coupling is left out, which can move the gradients at and beside Pt. In our tests it moved some heavy elements' by next to nothing, and Bi's in Bi₂Se₃ by over half.", "The gradients are those of the magnetic state, whose order, uneven filling of the orbitals or slight distortion can give a site a gradient or an asymmetry that the structure's symmetry forbids. Where it makes a site's atoms differ, the largest is given.", "The remaining notes are on the crystal's structure and ground state.", "r²SCAN puts the magnetic metals Cr, Fe and Co too low in energy beside many of their compounds, so one that has been made can seem unstable, most of all where that element is among its competing phases.", "r²SCAN can give a metal moments that are too large, or that the real one lacks, and can choose the wrong order."], "caution": "Some of these results are doubtful; see the notes after them.", "structure": {"cell": {"a": 2.736, "c": 18.906}, "sites": [["Fe", "2g", 0, 0, 0.2045], ["Fe", "2g", 0, 0, 0.4017], ["Pd", "1a", 0, 0, 0], ["Pt", "1d", 0.5, 0.5, 0.5], ["Pt", "2h", 0.5, 0.5, 0.1092], ["Pt", "2h", 0.5, 0.5, 0.3035]], "relaxed_in": "r²SCAN", "starting_structure": "a calculated one from the Alexandria database"}, "values": {"sites": {"Fe1": {"Vzz_1e21_V_per_m2": 1.94, "asymmetry": 0.0}, "Fe2": {"Vzz_1e21_V_per_m2": 2.73, "asymmetry": 0.0}, "Pd": {"Vzz_1e21_V_per_m2": null}, "Pt1": {"Vzz_1e21_V_per_m2": 7.81, "asymmetry": 0.0, "Vzz_axis": "along c"}, "Pt2": {"Vzz_1e21_V_per_m2": 6.51, "asymmetry": 0.0, "Vzz_axis": "along c"}, "Pt3": {"Vzz_1e21_V_per_m2": 7.43, "asymmetry": 0.0, "Vzz_axis": "along c"}}}, "ground_state": {"method": "r²SCAN", "program": "dft", "energy_above_hull_meV_per_atom": 3, "magnetic_order": "antiferromagnetic", "kind_of_order_is_decided_in_this_method": false}, "notes_on_the_results": {"notes": ["In 10²¹ V/m², Vzz comes out as −1.17 (asymmetry 0.00) at Pd. That isn't given as a value, since it changes much with the k-points.", "At Pt2, a coarser mesh of k-points changes the gradient by 6%.", "By Löwdin's projections in the DFT code, Pt1's d orbitals hold 9.06 electrons, and dxy + dx²−y² − (dxz + dyz)/2 − dz² is −0.05, with z along the axis of Vzz; Pt2's d orbitals hold 9.03 electrons, and dxy + dx²−y² − (dxz + dyz)/2 − dz² is −0.05, with z along the axis of Vzz; Pt3's d orbitals hold 9.06 electrons, and dxy + dx²−y² − (dxz + dyz)/2 − dz² is −0.07, with z along the axis of Vzz. These counts move charge from anions to cations, so they compare only between sites with like neighbours, and to about 0.03 electron. A positive imbalance makes Vzz more positive, but uneven p orbitals, which aren't counted, often outweigh it.", "The gradient at Pt1, Pt2 and Pt3 is what is left of large parts that cancel.", "At Fe1 and Fe2, a coarser mesh of k-points may change the gradient by up to a quarter, or by 0.04 × 10²¹ V/m² where it is small.", "We haven't compared a gradient at Pt1, Pt2 and Pt3 with measurement, so the known error doesn't cover it.", "The remaining notes are on the crystal's structure and ground state.", "The magnetic order is undecided, since the lowest states are too close to rank with confidence."]}, "run_times": {"this_property": ["r²SCAN single point with electric field gradients (20 atoms, 648 k-points, spin-polarised): 2.2 min on 16 vCPUs (Intel Xeon).", "r²SCAN single point with electric field gradients on a coarser k-mesh as a check, 3 runs (20 atoms, 324 k-points, spin-polarised): 98 s to 2.7 min each on 16 vCPUs (Intel Xeon), summing to 7.0 min.", "r²SCAN search for the lowest filling of the orbitals with electric field gradients on a coarser k-mesh as a check (20 atoms, 324 k-points, spin-polarised): 4.5 min on 16 vCPUs (Intel Xeon).", "r²SCAN single point (20 atoms, 338 k-points, spin-polarised): 64 s on 16 vCPUs (AMD EPYC).", "Together these used 3.9 vCPU-hours."]}}